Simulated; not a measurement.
{"formula": "SiO2", "space_group": "C222_1", "property": "orbital make-up of the electronic states", "method": {"name": "r²SCAN, with Löwdin's projections of the states", "program": "our DFT code", "known_error": "In our tests on 61 crystals, our DFT code and VASP agreed within 0.05 eV on a centre and 1 point on a share nine times in ten, but another choice of orbitals often changes a share by 10 to 60% of itself, and typically moves a centre by 0.1 eV, or by 0.3 for an early metal's d and 0.7 for a metal's p."}, "notes": ["Our DFT code projects the states on free atoms' orbitals, made orthogonal by Löwdin's method, and our own script averages over energy, so counts and shares are approximate.", "A shell's centre is the mean energy of the middle 80% of its filled states, over all its element's atoms, and its marks are the means around their 10% and 90% points. Its count includes its share of the bonds, so a formally empty shell has one too.", "What a shell has below the lowest energy that is counted, as in the 2s bands of N, O and F, is left out, so its count can be short.", "Energies are from the valence-band top, and states are counted down to −12 eV. A shell may have gaps between its marks, so its centre is a mean and needn't be a level. Weight in a distant band can pull a mark far out, and the centre too.", "The shares of the highest filled and the lowest empty state are means over any states that are degenerate with them. Those within 0.3 eV can differ, since a flatter band nearby can outweigh that state.", "The remaining notes are on the crystal's structure and ground state.", "The gap in r²SCAN is typically 20 to 30% too narrow, by our tests."], "caution": "Some of these results are doubtful; see the notes after them.", "structure": {"cell": {"a": 4.932, "b": 8.827, "c": 8.202}, "sites": [["Si", "8c", 0.0914, 0.1639, 0.0628], ["O", "4a", 0.1912, 0, 0], ["O", "4b", 0, 0.1544, 0.25], ["O", "8c", 0.1593, 0.2187, 0.549]], "relaxed_in": "r²SCAN", "starting_structure": "a calculated one from the Materials Project"}, "values": {"filled_shells": {"Si 3p": {"electrons_per_atom": 0.9, "centre_eV": -4.61, "lower_mark_eV": -6.8, "upper_mark_eV": -1.8}, "O 2p": {"electrons_per_atom": 5.2, "centre_eV": -2.72, "lower_mark_eV": -6.8, "upper_mark_eV": -0.5}}, "shares_within_0.3_eV_of_the_valence_band_top_percent": {"O 2p": 98, "Si 3p": 1, "the rest": 1}, "shares_within_0.3_eV_of_the_conduction_band_bottom_percent": {"Si 3p": 6, "O 2p": 2, "the rest": 91}, "shares_of_the_highest_filled_state_percent": {"O 2p": 99, "the rest": 1}, "shares_of_the_lowest_empty_state_percent": {"O 2p": 1, "the rest": 99}}, "ground_state": {"method": "r²SCAN", "program": "our DFT code", "energy_above_hull_meV_per_atom": 9, "magnetic_order": "none"}, "notes_on_the_results": {"notes": ["The rest of the states lies in shells that aren't named, such as most elements' outer s, or in no orbital, as between the atoms. At the conduction-band bottom it is so large that the named shells are a poor description.", "The remaining notes are on the crystal's structure and ground state.", "The crystal's relaxation moved far from the starting structure.", "The crystal lies 9 meV per atom above another structure of this formula, a measured one (COD 9005017) in space group P3_221."]}, "run_times": {"this_property": ["Our DFT code, r²SCAN single point with density of states (12 atoms, 108 k-points, 1,183-point k-mesh for the density of states): 18 s on 16 vCPUs (AMD EPYC)."]}}